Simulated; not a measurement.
{"formula": "MgCdSi2As4", "space_group": "I-4", "property": "refractive index and optical absorption", "method": {"name": "r²SCAN by independent particles, moved to HSE06's gap, without excitons, local fields, phonons or spin–orbit coupling", "program": "dft", "known_error": "In our tests on 54 crystals with direct gaps over 1.2 eV, it missed the refractive index measured below the gap by 3% on average, while Abbe numbers were about a quarter too high, and absorption near the edge was often only half the measured."}, "notes": ["The onsets share the error of HSE06's gap. In our tests on 150 semiconductors to which it gave 1 to 4 eV, HSE06 missed the measured gap by 0.3 eV on average, and was up to about 1 eV too narrow in ionic ones.", "The remaining notes are on the crystal's structure and ground state.", "The gap in r²SCAN is typically 20 to 30% too narrow, by our tests."], "caution": "Some of these results are doubtful; see the notes after them.", "structure": {"cell": {"a": 5.912, "c": 10.823}, "sites": [["Mg", "2a", 0, 0, 0], ["Cd", "2c", 0, 0.5, 0.25], ["Si", "2b", 0, 0, 0.5], ["Si", "2d", 0, 0.5, 0.75], ["As", "8g", 0.2114, 0.2535, 0.6229]], "relaxed_in": "r²SCAN", "starting_structure": "a calculated one from the Open Quantum Materials Database"}, "values": {"refractive_index_at_long_wavelengths": 3.1, "electronic_permittivity": 9.6, "refractive_index_at_589_nm": 3.65, "refractive_index_at_589_nm_by_polarisation": {"across c": 3.64, "along c": 3.67}, "birefringence_at_long_wavelengths": 0.005, "birefringence_at_589_nm": 0.029, "abbe_number": null, "onset_of_direct_absorption_at_1_per_μm_eV": 2.12, "onset_above_band_gap_eV": 0.23, "onset_of_direct_absorption_at_10_per_μm_eV": 2.7, "direct_absorption_at_589_nm_per_μm": 0.89, "efficiency_of_an_ideal_solar_cell_0.5_μm_thick_by_direct_absorption_percent": 19.1}, "ground_state": {"method": "r²SCAN", "program": "dft", "energy_above_hull_meV_per_atom": 0, "magnetic_order": "none"}, "notes_on_the_results": {"notes": ["Every transition is moved up by 0.30 eV, which makes the least direct gap 1.90 eV, as in HSE06. That is also its band gap, to within 0.02 eV.", "The transition across r²SCAN's least direct gap, at Γ, is forbidden or nearly so: its Kane energy 2|p|²/m is under 0.01 eV. The first transition at that point whose mean Kane energy is 1 eV or more lies 0.05 eV higher.", "Some polarisation reaches 1 per μm at 1.97 eV, and at 2.17 eV all of them do, a spread of 0.20 eV. By axis, it is first reached at 2.17 eV across c and 1.97 eV along c.", "Up to 9 eV, the mean ε₂, smoothed, has peaks of 14 at 3.3 eV, 16 at 4.1 eV and 15 at 4.9 eV.", "Light of 589 nm lies above the direct gap, so the index there is the real part of a complex one, which we haven't tested and which can change fast with the wavelength. The mean index rises by 0.6077 from 656 to 486 nm, for an Abbe number of 4.4, which doesn't count, since the crystal absorbs at or near those wavelengths.", "Sunlight (AM1.5G) offers 17.3 mA/cm² above the band gap of 1.88 eV, of which a film 500 nm thick on a mirror, with no reflection at its front, absorbs 13.1. With only the radiative loss of a perfect absorber with that gap, a film's efficiency would be 19.1%."]}, "run_times": {"this_property": ["HSE06 single point with band energies (8 atoms, 4×4×4 k-mesh, bands at 4 k-points): 3.0 min on 16 vCPUs (Intel Xeon).", "r²SCAN single point with independent-particle optics, 2 runs (8 atoms, 5×5×5 k-mesh): 13 s (1 k-point for the optics, 15 empty bands) and 2.3 min (36 empty bands) on 4 vCPUs (AMD EPYC).", "Together these used 58 vCPU-minutes."]}}